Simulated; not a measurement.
{"formula": "CaRuAl4Si2", "space_group": "P4/mmm", "property": "optical response and colour of a metal", "method": {"name": "r²SCAN", "program": "dft", "known_error": "In our tests on 21 metals, its reflectance near 633 nm missed the measured one by 4 percentage points in the median, but by 19 to 28 in copper, TiN and AuAl₂, and in an earlier test by 38 in VN."}, "notes": ["The spectrum is that of independent particles, without local fields or spin–orbit coupling. The free electrons' damping isn't calculated, but taken as 0.1 eV. The transitions between bands are smeared by 0.1 eV, and their lifetimes, which would smooth peaks and dips, are left out.", "A reflectance is a flat surface's at normal incidence, and the colour is that of its mirror reflection in daylight. They and ε are means over polarisations. The film is free-standing and has that mean ε, and the sunlight is AM1.5G. The sphere is far smaller than the wavelength, and a value for a range is a mean over photon energy. The dip is the lowest clear local minimum from 390 to 750 nm, and its place is only rough.", "The lowest plasmon is taken as the first energy at which ε₁ rises through zero with an ε₂ under 2, or under 5 if that zero is sharp. The strongest peak of energy loss can lie far higher. Over 8 eV ε₁ often grazes zero, so the plasmon can be many eV wide, and another zero could have counted. Its energy hasn't been tested against measurement."], "structure": {"cell": {"a": 4.101, "c": 8.465}, "sites": [["Ca", "1a", 0, 0, 0], ["Ru", "1b", 0, 0, 0.5], ["Al", "4i", 0, 0.5, 0.3315], ["Si", "2h", 0.5, 0.5, 0.1395]], "relaxed_in": "r²SCAN", "starting_structure": "a calculated one, made by putting other elements into a structure from the Materials Project or the Crystallography Open Database and relaxing it with the learned potential PET-OMat"}, "values": {"unscreened_plasma_energy_of_free_electrons_eV": 3.87, "least_unscreened_plasma_energy_over_polarisations_eV": 3.81, "polarisation_of_plasmon_and_onset": "none, as they are those of the mean ε", "lowest_plasmon_eV": 16.19, "interband_onset_eV": null, "reflectance_percent": {"450 nm": 46, "550 nm": 48, "633 nm": 51, "650 nm": 52}, "permittivity_at_633_nm": {"ε1": 2.8, "ε2": 19}, "dip_in_reflectance": {"wavelength_nm": 440, "reflectance_percent": 46}, "interband_ε2": {"0.5 eV": 19, "0.75 eV": 25, "1 eV": 24, "1.25 eV": 27, "1.5 eV": 27, "2 eV": 19, "3 eV": 19, "5 eV": 8.9}, "colour_CIELAB": {"L*": 75, "a*": 1, "b*": 2, "C*": 2}, "sunlight_absorbed_by_an_opaque_piece_percent": 47, "daylight_through_a_10_nm_film_percent": 25, "width_of_hyperbolic_range_eV": 0.0, "absorption_of_a_small_sphere_in_water_um2_per_um3": {"400 to 700 nm": 12, "700 to 1350 nm": 4.6}, "mean_interband_ε2_from_800_to_2500_nm": 25}, "ground_state": {"method": "r²SCAN", "program": "dft", "energy_above_hull_meV_per_atom": 59, "magnetic_order": "none"}, "notes_on_the_results": {"notes": ["The free electrons' plasma energy is 3.87 eV (3.9 across c and 3.8 along c). The mean ε₁ first rises through zero at 0.65 eV, but with an ε₂ of 30 that is too damped to count as a plasmon. The lowest zero that is sharp, or has little loss, is the plasmon at 16.19 eV.", "Up to 8 eV, the mean ε₂ of the transitions between bands has local peaks of 28 at 1.4 eV and 20 at 3.2 eV. It is already over 1 at 0.3 eV, the lowest energy that is looked at, so no onset is given. A clear window, in which it stays under 1 just above the plasmon, is looked for only where the plasmon lies under 5 eV.", "At 633 nm, depending on the polarisation, it reflects 48% across c and 55% along c, a contrast of 7 points.", "The absorption of a small sphere of it in water has no strong, clear peak between 0.5 and 5 eV, but rises to 57 μm² per μm³ by 5 eV. The sphere's plasmon needs ε₁ near −3.5 and a small ε₂.", "From 3.11 eV to 3.69 eV, ε₁ is negative for one polarisation and positive for another, and that is the widest of several such stretches. But to count as hyperbolic it has to be larger in size than ε₂ in both, and no such range is 0.05 eV wide. Within that stretch it comes nearest at 3.22 eV, where ε is 2.9 + 19i across c and −3.4 + 22i along c."]}, "run_times": {"this_property": ["r²SCAN single point with independent-particle optics (8 atoms, 432 k-points, 77 bands, k·p interpolation between the k-points): 51 s on 4 vCPUs (Intel Xeon)."]}}